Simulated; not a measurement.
{"material": "GaN with Zn on 16.7% of the cation sites and Zr on 16.7% of the cation sites, as a (0001) film at 0% biaxial strain", "series": ["GaN with 8 X on cation sites and 8 Zr on cation sites, in a cell of 48 formula units, as a film at 0% strain: the element X changes", "GaN with 8 Zn on cation sites and 8 X on cation sites, in a cell of 48 formula units, as a film at 0% strain: the element X changes", "GaN with n Zn on cation sites and n Zr on cation sites, in a cell of 48 formula units, as a film at 0% strain: the number n changes", "GaN with 8 Zn on cation sites and 8 Zr on cation sites, in a cell of 48 formula units, as a film: the strain changes"], "method": "Plane-wave PAW DFT in our DFT code, with static nuclei, in a neutral periodic cell of 48 formula units, Ga32Zn8Zr8N48. Structures were searched with the learned potential PET-MAD, which also proposed the steps, and relaxed on r²SCAN+rVV10's forces at the k-point (¼, ¼, ¼). Values in r²SCAN, PBEsol and LDA are each relaxed again in that functional, on its own lattice, and HSE06's are single points on the r²SCAN+rVV10 structures. Energies, gaps and charges are taken on four k-points that include Γ, after a search for lower electronic states, which also tries spin in the main method, and in the others if the gap is narrow. A gap is between the last filled and the first empty level there, a defect's included. The smooth cutoff is centred at 570 eV, or 510 eV in HSE06. The film is a bulk cell with no surfaces, whose plane is held at this strain from the same composition's stress-free wurtzite phase (positive is tensile). Its height is free. The cations are in one fixed quasi-random arrangement. Coordinations are Hoppe's effective ones, with their weighted bond lengths. The layered structure is the wurtzite's own cell, relaxed with each column's mean buckling held at zero, so it needn't be a minimum. Two cells' levels are lined up by the mean electrostatic potential at their N atoms. There is no vibrational, surface or interface energy.", "known_errors": ["The checks against measurements give mean differences, for r²SCAN+rVV10 unless another method is named. Our marks were set beforehand. A value's is in brackets, and changes between compositions or stresses have to be within 50% of their size, with 80% going the right way.", "The lattice constant a, against AlScN and GaScN films: 0.8% off on 13 values (mark 1%); the changes are 31% off; 9 of 9 go the right way. This met our marks.", "The ratio c/a, against AlScN, AlBN, GaScN and ZnMgO films: 0.9% off on 20 values (mark 1.5%); the changes are 33% off; 12 of 12 go the right way. This met our marks.", "The HSE06 gap, against AlScN, AlBN, AlYN and ZnMgO films: 12% off on 13 values (mark 10%); the changes are 39% off; 7 of 8 go the right way. This missed our marks.", "The dopant's share past which rock salt is lower than wurtzite, against where it first appears in films: 33% off on 4 values (mark 25%). This missed our marks. It's 49% against 35 to 40% in AlScN, 37% against 58% in ZnMgO, and 19% against 30% in AlCrN.", "Other dopants weren't checked, nor the effects of vacancies or strain.", "VASP's r²SCAN+rVV10 differs by 1% on 7 energies (of 339 meV per formula unit on average).", "In undoped crystals, on 33 energies (of 350 meV per formula unit on average), the differences from the RPA are 3% for r²SCAN+rVV10, 5% for r²SCAN, 9% for PBEsol, 6% for LDA and 4% for HSE06.", "A doped cell's stress-free phases are searched twice, the second time harder. So a lower form may remain.", "Another quasi-random arrangement of the dopants changed 36 energies between phases by 5% on average, and 27 meV per formula unit at most."], "energy_over_the_wurtzite_phase_meV_per_formula_unit": {"layered hexagonal (held flat)": {"r²SCAN+rVV10": 362.7, "r²SCAN": 360.1, "PBEsol": 341.4, "LDA": 358.1, "HSE06": 365.8, "methods_agree_on_the_sign": "yes"}}, "lowest_of_these": {"r²SCAN+rVV10": "wurtzite", "r²SCAN": "wurtzite", "PBEsol": "wurtzite", "LDA": "wurtzite", "HSE06": "wurtzite"}, "changes": {"from": "GaN with Zn on 16.7% of the cation sites and Zr on 16.7% of the cation sites, stress-free", "the layered hexagonal (held flat) phase's energy over the wurtzite phase's, in meV per formula unit": {"r²SCAN+rVV10": 84.1, "r²SCAN": 74.0, "PBEsol": 81.4, "LDA": 88.9, "HSE06": 87.1, "methods_agree_on_the_sign": "yes"}, "the wurtzite phase's gap, in eV": {"r²SCAN+rVV10": 0.0, "r²SCAN": 0.0, "PBEsol": 0.0, "LDA": 0.0, "HSE06": 0.0, "methods_agree_on_the_sign": "too close to tell"}, "the wurtzite phase's last filled and first empty levels, in eV": {"HSE06": [0.0, 0.0]}}, "phases": {"wurtzite": {"search": "PET-MAD relaxed 17 starts, of which 17 kept this phase, and r²SCAN+rVV10 refined 1.", "r²SCAN+rVV10": {"a_A": 3.267, "c_A": 5.213, "c_over_a": 1.596, "mean_u": 0.3826, "least_and_most_buckling_of_a_column_A": [0.44, 0.69], "volume_per_cation_site_A3": 24.09, "by_element": {"Ga": {"coordination": 3.9, "bond_A": 1.952, "bader_charge_e": 1.65}, "Zn": {"coordination": 3.9, "bond_A": 2.034, "bader_charge_e": 1.1}, "Zr": {"coordination": 4.0, "bond_A": 2.065, "bader_charge_e": 2.3}, "N": {"coordination": 3.9, "bond_A": 1.982, "bader_charge_e": -1.67}}, "mean_stress_in_the_plane_GPa": 0.0}, "r²SCAN": {"a_A": 3.274, "c_A": 5.228}, "PBEsol": {"a_A": 3.268, "c_A": 5.217}, "LDA": {"a_A": 3.238, "c_A": 5.167}, "gap_eV": {"r²SCAN+rVV10": 1.74, "r²SCAN": 1.76, "PBEsol": 1.34, "LDA": 1.49, "HSE06": 2.59}}, "layered hexagonal (held flat)": {"r²SCAN+rVV10": {"a_A": 3.267, "c_A": 5.008, "c_over_a": 1.533, "mean_u": 0.5, "least_and_most_buckling_of_a_column_A": [0.0, 0.0], "volume_per_cation_site_A3": 23.14, "by_element": {"Ga": {"coordination": 3.1, "bond_A": 1.869, "bader_charge_e": 1.68}, "Zn": {"coordination": 3.1, "bond_A": 1.925, "bader_charge_e": 1.11}, "Zr": {"coordination": 4.0, "bond_A": 2.05, "bader_charge_e": 2.31}, "N": {"coordination": 3.2, "bond_A": 1.901, "bader_charge_e": -1.69}}, "mean_stress_in_the_plane_GPa": -16.0}, "r²SCAN": {"a_A": 3.274, "c_A": 5.056}, "PBEsol": {"a_A": 3.268, "c_A": 5.015}, "LDA": {"a_A": 3.238, "c_A": 4.959}, "gap_eV": {"r²SCAN+rVV10": 1.82, "r²SCAN": 1.79, "PBEsol": 1.4, "LDA": 1.6, "HSE06": 2.62}, "last_filled_and_first_empty_levels'_shifts_from_the_wurtzite_phase_eV": {"HSE06": [0.18, 0.2]}}}, "r²SCAN+rVV10_structure_of_the_wurtzite_phase": {"cell_A": [[9.8, 0.0, 0.0], [0.0, 11.316, 0.0], [0.0, 0.0, 10.426]], "fractional_positions": {"Ga": "0.9924 0.0072 0.9985; 0.1667 0.2417 0.0015; 0.0035 0.1627 0.2505; 0.9949 0.0053 0.5020; 0.1643 0.2456 0.5036; 0.0000 0.1692 0.7499; 0.1700 0.4095 0.7485; 0.9991 0.6736 0.2571; 0.1643 0.9286 0.2499; 0.9984 0.4970 0.5123; 0.9892 0.6673 0.7471; 0.1666 0.9345 0.7515; 0.3294 0.1653 0.2545; 0.5022 0.4039 0.2519; 0.5034 0.2423 0.5072; 0.3373 0.4938 0.0009; 0.5061 0.7556 0.9896; 0.5004 0.9279 0.2541; 0.5094 0.7585 0.5077; 0.4973 0.9175 0.7506; 0.8307 0.2397 0.9953; 0.6662 0.1577 0.2541; 0.6672 0.9978 0.5018; 0.8327 0.2443 0.5055; 0.6675 0.1611 0.7448; 0.8262 0.4120 0.7479; 0.6601 0.5011 0.9914; 0.8344 0.9243 0.2525; 0.6707 0.4995 0.5102; 0.8317 0.7552 0.5049; 0.6671 0.6681 0.7527; 0.8331 0.9206 0.7535", "Zn": "0.1671 0.4075 0.2533; 0.3384 0.0003 0.0016; 0.3382 0.0068 0.5009; 0.3327 0.1619 0.7448; 0.5017 0.4134 0.7471; 0.3404 0.6650 0.7566; 0.6671 0.9922 0.9987; 0.8269 0.7604 0.9988", "Zr": "0.9997 0.4954 0.9903; 0.1592 0.7624 0.9775; 0.1703 0.7605 0.5142; 0.4998 0.2432 0.9892; 0.3319 0.6688 0.2286; 0.3364 0.4940 0.4982; 0.8367 0.4090 0.2523; 0.6712 0.6708 0.2443", "N": "0.9978 0.0025 0.1883; 0.1637 0.2428 0.1882; 0.9971 0.1679 0.4381; 0.1557 0.4145 0.4470; 0.9970 0.0051 0.6878; 0.1587 0.2506 0.6877; 0.9985 0.1718 0.9381; 0.1773 0.4098 0.9386; 0.9994 0.5107 0.1900; 0.1540 0.7598 0.1867; 0.9980 0.6642 0.4473; 0.1546 0.9227 0.4364; 0.9975 0.4984 0.7013; 0.1587 0.7561 0.7141; 0.9894 0.6642 0.9331; 0.1583 0.9350 0.9370; 0.3329 0.0010 0.1991; 0.5026 0.2427 0.1939; 0.3330 0.1785 0.4392; 0.5170 0.4100 0.4387; 0.3336 0.9911 0.6888; 0.5077 0.2450 0.6905; 0.3247 0.1670 0.9404; 0.4990 0.4214 0.9436; 0.3419 0.4900 0.1948; 0.5038 0.7631 0.1844; 0.3416 0.6730 0.4336; 0.5082 0.9143 0.4386; 0.3256 0.4989 0.6902; 0.5062 0.7500 0.6908; 0.3368 0.6629 0.9673; 0.4986 0.9116 0.9343; 0.6680 0.9987 0.1955; 0.8329 0.2384 0.1862; 0.6698 0.1642 0.4411; 0.8349 0.4152 0.4502; 0.6678 0.9970 0.6876; 0.8332 0.2490 0.6903; 0.6754 0.1617 0.9309; 0.8209 0.4086 0.9415; 0.6630 0.4931 0.1858; 0.8427 0.7585 0.1980; 0.6701 0.6651 0.4439; 0.8347 0.9174 0.4414; 0.6732 0.5050 0.6927; 0.8312 0.7533 0.6902; 0.6642 0.6638 0.9429; 0.8411 0.9214 0.9356"}}, "run_times": ["one phase's search with PET-MAD, and its r²SCAN+rVV10 relaxations in our DFT code (96 atoms): 166 s on 4 vCPUs (AMD EPYC).", "one phase's search with PET-MAD, and its r²SCAN+rVV10 relaxations in our DFT code (96 atoms): 148 s on 8 vCPUs (AMD EPYC).", "one phase's r²SCAN+rVV10 relaxations in our DFT code as a clamped film, with starts and steps from PET-MAD (96 atoms): 202 s on 8 vCPUs (Intel Xeon).", "one route's r²SCAN+rVV10 relaxations and elastic bands in our DFT code, with starts and steps from PET-MAD (96 atoms): 1,040 s on 8 vCPUs (AMD EPYC 9755).", "r²SCAN+rVV10 single points in our DFT code, with a search for lower electronic states and Bader charges (96 atoms): 731 s on 8 vCPUs (AMD EPYC 9755).", "the phases, bands and saddle relaxed again in r²SCAN, in our DFT code, with steps from PET-MAD (96 atoms): 648 s on 8 vCPUs (AMD EPYC 9755).", "r²SCAN single points in our DFT code, with a search for lower electronic states (96 atoms): 385 s on 8 vCPUs (AMD EPYC 9755).", "the phases, bands and saddle relaxed again in PBEsol, in our DFT code, with steps from PET-MAD (96 atoms): 466 s on 8 vCPUs (AMD EPYC 9755).", "PBEsol single points in our DFT code, with a search for lower electronic states (96 atoms): 107 s on 8 vCPUs (AMD EPYC 9755).", "the phases, bands and saddle relaxed again in LDA, in our DFT code, with steps from PET-MAD (96 atoms): 584 s on 8 vCPUs (AMD EPYC 9755).", "LDA single points in our DFT code, with a search for lower electronic states (96 atoms): 62 s on 8 vCPUs (AMD EPYC 9755).", "HSE06 single points in our DFT code, with a search for lower electronic states (96 atoms): 32 s on one H100."]}